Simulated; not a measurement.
{"formula": "Y2CoTiO6", "space_group": "P2_1/c", "property": "refractive index and optical absorption", "method": {"name": "r²SCAN+U by independent particles, moved to HSE06's gap, without excitons, local fields, phonons or spin–orbit coupling", "program": "dft", "known_error": "We have no test on magnets, and in our tests on 54 other crystals with direct gaps over 1.2 eV, it missed the refractive index measured below the gap by 3% on average."}, "notes": ["In a magnet one shift for all transitions is crude, and those within an ion's own shell, which colour many such crystals, are missing.", "The onsets share the error of HSE06's gap. In our tests on 44 magnetic insulators of 3d metals, HSE06 missed the measured gap, mostly an edge of absorption, by 0.7 eV on average, and was usually too wide.", "The remaining notes are on the crystal's structure and ground state.", "In our tests on oxides, the gap in r²SCAN with a U missed measured ones by 0.5 eV on average, and was about as often too wide as too narrow.", "r²SCAN+U can choose the wrong magnetic order, or give one to a crystal that really has none."], "values": {"refractive_index_at_long_wavelengths": 2.15, "electronic_permittivity": 4.61, "refractive_index_at_589_nm": 2.21, "refractive_index_at_589_nm_by_polarisation": {"at 19° from c": 2.17, "at 15° from a": 2.22, "along b": 2.24}, "birefringence_at_long_wavelengths": 0.059, "birefringence_at_589_nm": 0.07, "abbe_number": 25, "onset_of_direct_absorption_at_1_per_μm_eV": 3.97, "onset_above_band_gap_eV": 0.15, "onset_of_direct_absorption_at_10_per_μm_eV": 4.26, "direct_absorption_at_589_nm_per_μm": 0, "efficiency_of_an_ideal_solar_cell_0.5_μm_thick_by_direct_absorption_percent": 0.1}, "structure": {"cell": {"a": 5.292, "b": 5.631, "c": 9.242, "beta": 124.21}, "sites": [["Y", "4e", 0.227, 0.0706, 0.7476], ["Co", "2a", 0, 0, 0], ["Ti", "2d", 0.5, 0, 0.5], ["O", "4e", 0.1445, 0.1858, 0.4445], ["O", "4e", 0.2549, 0.7065, 0.4353], ["O", "4e", 0.3766, 0.046, 0.2582]], "relaxed_in": "r²SCAN+U (U = 2.3 eV on Co and 1.4 eV on Ti)", "starting_structure": "a calculated one from the Alexandria database"}, "ground_state": {"method": "r²SCAN+U", "program": "dft", "energy_above_hull_meV_per_atom": 0, "magnetic_order": "antiferromagnetic"}, "notes_on_the_results": {"notes": ["Every transition is moved up by 0.86 eV, which makes the least direct gap 3.87 eV, as in HSE06. The band gap in HSE06 is 3.82 eV, and without phonons nothing is absorbed between the two.", "The transition across r²SCAN+U's least direct gap is forbidden or nearly so: its Kane energy 2|p|²/m is under 0.01 eV. The first transition at that point whose mean Kane energy is 1 eV or more lies 1.85 eV higher.", "Some polarisation reaches 1 per μm at 3.93 eV, and at 4.02 eV all of them do, a spread of 0.09 eV. The first polarisation lies nearly perpendicular to the bc plane and the last at 13° from c, 85° apart.", "Up to 11 eV, the mean ε₂, smoothed, has peaks of 2.5 at 4.5 eV, 4.6 at 6.0 eV, 4.2 at 6.8 eV and 6.4 at 9.1 eV."]}, "run_times": {"this_property": ["HSE06 single point with band energies (40 atoms, 16 k-points, bands at 1 k-point, spin-polarised): 3.9 min on 16 vCPUs (AMD EPYC).", "r²SCAN+U single point with independent-particle optics, 2 runs (40 atoms, 96 k-points, spin-polarised): 3.1 min (1 k-point for the optics, 139 empty bands) and 94 min (185 empty bands) on 16 vCPUs (AMD EPYC).", "Together these used 27 vCPU-hours."]}}